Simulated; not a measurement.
{"title": "Selective deposition: MoO₂Cl₂ [dichlorodioxomolybdenum] on a layer of the inhibitor PhCOOH [benzoic acid] on amorphous Si₃N₄ with 4.3 NH₂ and 4.3 NH per nm²", "layer": {"each_molecule_binds_by": "PhCOOH + NH₂* → C₇H₅O₂* + NH₃", "molecules_in_the_full_cell": 5, "molecules_per_nm2": 4.3, "note": "The layer is taken as given here, whether or not it would form and last at a process's temperature."}, "notation": "A star marks what is bound to the surface, and an inhibitor's group is written as its formula in square brackets.", "series": [{"series": "Selective deposition: MoO₂Cl₂ [dichlorodioxomolybdenum] on a layer of PhCOOH [benzoic acid] on each surface", "what_changes": "the surface"}, {"series": "Selective deposition: each precursor on a layer of PhCOOH [benzoic acid] on amorphous Si₃N₄ with 4.3 NH₂ and 4.3 NH per nm²", "what_changes": "the precursor"}, {"series": "Selective deposition: MoO₂Cl₂ [dichlorodioxomolybdenum] on a layer of each inhibitor on amorphous Si₃N₄ with 4.3 NH₂ and 4.3 NH per nm²", "what_changes": "the inhibitor"}], "method": {"slab": "The slab was cut from a glass that learned NEP potentials quenched from the melt, and that r²SCAN+rVV10 relaxed to zero stress. Its lower part is held, and the cut bonds there are capped with H. The learned PET-MAD-S 1.6 annealed both the glass and the slab's top, and r²SCAN+rVV10 then chose among several forms. Learned potentials proposed the layer's packing. For this record DFT relaxed all but the 39 held atoms of the slab's 160 (Si₃₁C₃₅H₄₃N₄₁O₁₀), in a periodic cell of 10.73 by 10.87 Å at 87° (1.16 nm²) that is 30 Å high. Those atoms and that height are the full layer's.", "dft": "Plane-wave PAW DFT, with a cutoff of 540 eV (around which the plane waves fade out), the Γ point alone, Gaussian smearing of 0.01 eV and a dipole correction. Each gas is one molecule in a box, at the same cutoff. Structures were converged on r²SCAN+rVV10's own forces, to 0.05 eV/Å, or at worst 0.1, unless a doubt says otherwise, by our optimiser, in which a learned potential only chooses the next point. Each energy is then a single point with a search for lower electronic states, magnetic ones included. The values in HSE06-D3(BJ), optB88-vdW and rev-vdW-DF2 are such single points on r²SCAN+rVV10's structures, and not those methods' own minima or saddles.", "search": "The structures were proposed by the potential PET-MAD (PET-MAD-S 1.6, learned from r²SCAN without spin), with D3(BJ) added. For binding, the whole precursor was dropped on the layer from up to 32 starts, and the lowest were briefly annealed with the layer. A reaction's own start counts as bound too, unless the potential's way in to it has a hump that would hinder it. A lower start behind such a hump is noted, or listed as a reaction if it binds by over 1.8 eV. Each search's energies count from the lowest, in DFT, of a few forms of the layer alone, among them any lower one that it had itself made. These reactions were searched, unless a note says otherwise: up to three sorts with the face itself, at the roomiest places that the layer leaves, and the likeliest of a few sorts of attack on the inhibitor. For each, the precursor was lowered into the layer from up to 32 starts, held with its bonds half made, and annealed. The lowest structures were climbed to saddles, or scanned along those bonds. Where the top was low, the precursor was also drawn back out by stages, to look for a higher point on its way in. DFT then converged the best path's top and its products, but didn't follow the path between them. A saddle has a negative curvature in DFT along the reacting bonds, and may have soft unstable motions besides. Where none was reached, the top is a structure that springs held, without the springs' energy, which can lie above or below the true saddle. Where the way in has a top too, the values are for the one whose free energy at 500 K is estimated to be higher, and each rate takes whichever is higher by its own method and temperature. One search or more was repeated with springs that keep the face's reacting atoms or the attacked inhibitor in place, as its first path had strayed. That can also bar a real path, such as one that pulls an atom out of the face. A second learned potential also annealed some of the best structures, and its structure is used where DFT found that clearly lower. A lower pose or path, or another reaction altogether, may exist.", "states": "All of these are r²SCAN+rVV10's, unless a key names another method. An atom's number is its place in the cell, and a bonded neighbour is any atom within about 1.3 times the sum of the covalent radii, which at a saddle can be a mere contact. Energies count from the surface before the step, with any arriving gas far away. A slab's gap and edges are those of the whole thin slab at its k-points, surface states and underside included, so they aren't the material's own. The dipole is the whole cell's, and is positive where its positive end is on top. The room above a site is the mean distance to the inhibitors' nearest heavy atom from points 1.5, 3 and 4.5 Å above it, each counted up to 6 Å. Positions are those of the precursor and the atoms that hold it, with the vacuum along +z.", "rates": "Rates are by transition-state theory, from each named method's energies on r²SCAN+rVV10's structures, with a value for each temperature. The spread is the range of the methods' logarithms. rev-vdW-DF2 and optB88-vdW are close kin, so their agreement shows little. Gases are ideal, with their translation, rigid rotation, symmetry number and spin. Calculated vibrations are r²SCAN+rVV10's harmonic ones, of the whole molecule and of the surface's light atoms that it engages. A small imaginary one counts as real, and any under 50 cm⁻¹ is raised to that. Estimated vibrations come from a rule of ours, which turns a gas's rigid motions into soft vibrations and is fitted to calculated ones, so their prefactors are only typical ones. On 919 calculated states, most of them outside that fit, it misses the free energy's thermal part by 12% on average (about 13-fold in a rate at 280 °C), and by far more with bulky ligands, so it's shifted to match a like calculated state where there is one. Every site is taken to cover 0.2 nm², to match the calculated one, to ignore its neighbours and to trap each molecule that strikes it while it's empty. Desorption follows from that by detailed balance. “At once” marks a constant over kT/h, about 10¹³ s⁻¹, where this theory fails and no spread is given. A reaction's rate is how fast an unreacted site is converted for good, if that were its only reaction. A product can fall back until its by-product leaves, or until a further step uses it up, which is assumed to take a second. Only the time that a site spends unreacted is counted, so a rate can exceed that step's. The rate includes the wait for a molecule, so it can't exceed the collisions, and methods that all reach that limit may still differ on the barrier. Tunnelling, other conformers and a weakly bound molecule's free gliding are left out, so the spread isn't the whole error. These are single steps on an ideal face, and not rates of growth."}, "known_errors": ["This method's transition states missed our check against measurements: r²SCAN+rVV10 put 18 of 19, mostly of small molecules on silicon and metals, lower against the gas than experiments do, and was off by 0.38 eV on average (76% of their mean size, or 3.7 decades in a rate at 250 °C), and rev-vdW-DF2 by 0.30 eV (59%). A second check judged r²SCAN+rVV10's mean errors by pass marks that we fixed beforehand. Its measurements are mostly of small molecules, and its desorptions mostly of weakly bound ones, near 200 K. The 55 free-energy barriers to desorption from metals were 22% off, mostly too high, which passes, but is no better than guessing one value for all (rev-vdW-DF2 was 30% off, mostly too low, and misses). Without Au and Ag r²SCAN+rVV10's error is 32%, which would miss. The 31 on bare oxides and graphite were 18% off, which passes (rev-vdW-DF2 was 29% off, and misses). The 20 prefactors of desorption were 1.5 decades off, mostly too high, which only just passes, but is no better than guessing one value for all. The 16 free-energy barriers to a first reaction on metals were 26% off, mostly too low, which misses (rev-vdW-DF2 was 26% off, mostly too low, and misses). The 14 free-energy barriers to a layer's decomposition on metals were 51% off, mostly too high, which misses, and is no better than guessing one value for all (rev-vdW-DF2 was 50% off, and misses). The worst was four times too high, in a perfect layer that left its fragments no free site, and 3 more layers gave no value. The 10 chances that a precursor reacts at a collision were 4.2 decades off, too high in 8, which misses, and is no better than guessing one value for all (rev-vdW-DF2 was 4.0 decades off, too high in 8, and misses). About half of those references are our estimates from the dose that saturates a face, whereas the calculation is for its best site. The 12 chances that H₂ or CH₄ reacts at a collision with a metal were 1.6 decades off, too high in 12, which passes (rev-vdW-DF2 was 1.0 decades off, too high in 10, and passes). The 43 full layers' densities were 27% off, which misses. On metals the outcome was right for 42 of 43 molecules that react on heating, and 18 of 27 that leave whole, which misses. Another 5 of its slowest cases hadn't ended. No rate was checked for a precursor of Mo, Ru or Hf, on a native oxide, or for any precursor on a layer.", "The layer is one packing in a small periodic cell, on an ideal slab, and a missing molecule repeats in every cell. A real layer has a range of gaps, and boundaries and dirt, and can spread aside to make room. A co-reactant can also change it, as by hydrolysing a silane's remaining ligands. So these numbers don't say whether a real film grows. No barrier in a layer has been checked against a measurement.", "Forty cases on layers were searched again, from another seed and with twice the effort. In r²SCAN+rVV10, 76 bound states moved by 0.06 eV on average (5% of the binding), and three were lower by 0.2 to 0.9 eV. 126 reactions' tops moved by 0.15 eV (13% of their mean distance from the gas's level): 12 were lower by 0.2 to 1.3 eV, and 14 higher by 0.2 to 1.0. So the fastest rate at 250 °C moved over a hundredfold on 17 of 75 faces. Both searches share their potentials and their rules for sites, and can miss the same path.", "Outside the rates, energies are electronic ones, extrapolated to no smearing, with no zero-point, thermal or entropy terms and no spin–orbit coupling. They hold for this slab and coverage, and the slab's size wasn't varied for this case.", "These are calculated steps on ideal slabs, and no forecast of whether or where a film grows, even where the methods agree. A rule that we built on such steps called 22 of 50 published cases of selective deposition rightly (44%), where always saying “no selectivity” gets 25.", "The Si₃N₄ slab isn't in its lowest form. The values here count from the slab as it was prepared, unless they say otherwise."], "doubts": ["This is one patch of 1.2 nm² of one glass, whose sites differ from each other and from other patches'. Its top has tetrahedra that share an edge, which may be unusually reactive."], "on_the_full_layer": {"doubts": ["Some of these results are doubtful; see the notes after them."], "the_layer_alone": {"room_above_the_roomiest_site_Å": 2.2, "gap_eV": {"r²SCAN+rVV10": 2.83, "HSE06-D3(BJ)": 3.87}, "band_edges_from_the_vacuum_eV": {"r²SCAN+rVV10": {"highest_filled": -4.66, "lowest_empty": -1.83}, "HSE06-D3(BJ)": {"highest_filled": -5.29, "lowest_empty": -1.42}}, "dipole_e_Å": 0.4}, "binding": {"value": {"quantity": "adsorption energy of the whole precursor, which is negative where it binds", "eV": {"r²SCAN+rVV10": -0.42, "HSE06-D3(BJ)": -0.5, "optB88-vdW": -0.51, "rev-vdW-DF2": -0.34}, "agreement": "The slab's 4 methods with dispersion agree on the sign, and span 0.17 eV, or 40% of r²SCAN+rVV10's value."}, "held_by": "no bond or hydrogen bond, going by distances", "shortest_distances_Å": {"its Mo to an inhibitor's H": 3.23}, "height_of_its_Mo_above_the_undisturbed_layer's_highest_heavy_atom_Å": 1.5, "bader_charge_of_the_bound_molecule_e": -0.02}, "reactions": [{"sort": "exchange of its Cl with the face's N–H", "equation": "N–H* + MoO₂Cl₂ → N–MoO₂Cl* + HCl", "outcome": "DFT converged a saddle. On the way in between the inhibitors, the potential found no hump that lay above both its own top of the reaction and a level 1.1 eV under the gas.", "doubts": ["Some of these results are doubtful; see the notes after them."], "values": [{"quantity": "energy of the saddle, from the layer and the gas apart", "eV": {"r²SCAN+rVV10": 1.89, "HSE06-D3(BJ)": 1.87, "optB88-vdW": 1.96, "rev-vdW-DF2": 2.12}, "agreement": "The slab's 4 methods with dispersion agree on the sign, and span 0.25 eV, or 13% of r²SCAN+rVV10's value."}, {"quantity": "barrier, from the bound precursor to the saddle", "eV": {"r²SCAN+rVV10": 2.31, "HSE06-D3(BJ)": 2.38, "optB88-vdW": 2.46, "rev-vdW-DF2": 2.46}, "agreement": "The slab's 4 methods with dispersion span 0.15 eV, or 6% of r²SCAN+rVV10's value."}, {"quantity": "reaction energy with its last product in the gas, from the layer and the gas apart", "eV": {"r²SCAN+rVV10": 1.57, "HSE06-D3(BJ)": 1.44, "optB88-vdW": 1.6, "rev-vdW-DF2": 1.73}, "agreement": "The slab's 4 methods with dispersion agree on the sign, and span 0.29 eV, or 18% of r²SCAN+rVV10's value."}], "states": [{"state": "the reaction's top", "energy_eV": 1.89, "lengths_Å": {"H90–Cl164": 1.42, "Mo161–N72": 1.98, "N72–H90": 1.52, "Mo161–Cl164": 2.7}, "height_of_its_Mo_above_the_undisturbed_layer's_highest_heavy_atom_Å": -3.9, "bonded_neighbours_Å": {"N72": "Si69 1.78, Si59 1.84, Mo161 1.98", "H90": "Cl164 1.42", "Mo161": "O163 1.68, O162 1.69, N72 1.98, Cl165 2.33, Cl164 2.70", "Cl164": "H90 1.42, Mo161 2.70"}, "bader_charges_e": {"N72": -1.97, "H90": 0.41, "Mo161": 2.49, "Cl164": -0.46}, "gap_eV": {"r²SCAN+rVV10": 1.93, "HSE06-D3(BJ)": 2.92}, "dipole_e_Å": 0.28}, {"state": "the surface without what leaves", "energy_eV": 1.57, "lengths_Å": {"Mo161–N72": 1.87}, "height_of_its_Mo_above_the_undisturbed_layer's_highest_heavy_atom_Å": -3.8, "bonded_neighbours_Å": {"N72": "Si69 1.77, Si59 1.78, Mo161 1.87", "Mo161": "O163 1.69, O162 1.70, N72 1.87, Cl165 2.27"}, "bader_charges_e": {"N72": -1.96, "Mo161": 2.5}, "gap_eV": {"r²SCAN+rVV10": 2.38, "HSE06-D3(BJ)": 3.32}, "dipole_e_Å": 0.28}], "positions_Å": {"the reaction's top": "Si59 -0.08 8.55 12.40; Si69 2.18 9.41 12.74; N72 1.00 8.73 13.88; H90 2.08 8.58 14.93; Mo161 -0.10 8.92 15.52; O162 -1.15 7.64 15.17; O163 -0.94 10.32 15.14; Cl164 2.51 9.11 16.18; Cl165 -0.34 8.96 17.84"}, "notes_on_the_results": {"doubts": ["Its saddle wasn't followed down to the reactants and the products.", "In the learned potential its products didn't keep the equation's bonds while they lay together on the surface, so only their energy apart is given."]}}, {"sort": "an attack at the O that anchors the inhibitor, with a ligand going to the face's Si", "equation": "[C₇H₅O₂]* + MoO₂Cl₂ → Cl* + [C₇H₅O₂]MoO₂Cl"}], "rates": {"celsius": [250, 400, 550], "gas_pressure_Pa": 10, "log10_collisions_with_a_site_per_second": [4.2, 4.2, 4.1], "the_whole_molecule": {"vibrations": "estimated", "entropy_of_adsorption_J_per_mol_K_at_400_C_and_1_bar": -163, "desorption": {"log10_rate_constant_per_second": {"r²SCAN+rVV10": ["at once", "at once", "at once"], "rev-vdW-DF2": ["at once", "at once", "at once"], "optB88-vdW": [12.9, "at once", "at once"], "HSE06-D3(BJ)": [12.9, "at once", "at once"]}}, "log10_share_of_sites_taken_if_it_did_not_react": {"r²SCAN+rVV10": [-9.5, -10.2, -10.6], "rev-vdW-DF2": [-10.3, -10.8, -11.1], "optB88-vdW": [-8.7, -9.6, -10.1], "HSE06-D3(BJ)": [-8.7, -9.6, -10.1], "spread": [1.6, 1.2, 1.0]}}, "reactions": [{"equation": "N–H* + MoO₂Cl₂ → N–MoO₂Cl* + HCl", "vibrations": "estimated", "over_its_transition_state_from_the_bound_molecule": {"log10_prefactor_per_second_at_400_C": 12.4, "arrhenius_activation_energy_eV_at_400_C": {"r²SCAN+rVV10": 2.31, "rev-vdW-DF2": 2.46, "optB88-vdW": 2.47, "HSE06-D3(BJ)": 2.38}, "log10_rate_constant_per_second": {"r²SCAN+rVV10": [-9.9, -5.0, -1.8], "rev-vdW-DF2": [-11.4, -6.1, -2.7], "optB88-vdW": [-11.4, -6.1, -2.7], "HSE06-D3(BJ)": [-10.6, -5.5, -2.2], "spread": [1.5, 1.1, 0.9]}}, "log10_chance_that_a_colliding_molecule_reacts_before_it_leaves": {"r²SCAN+rVV10": [-23.7, -19.3, -16.5], "rev-vdW-DF2": [-25.9, -21.1, -17.9], "optB88-vdW": [-24.3, -19.8, -16.9], "HSE06-D3(BJ)": [-23.5, -19.2, -16.4], "spread": [2.4, 1.9, 1.5]}, "log10_rate_per_site_per_second_if_it_were_the_only_reaction": {"r²SCAN+rVV10": [-19.4, -15.2, -12.4], "rev-vdW-DF2": [-21.7, -16.9, -13.8], "optB88-vdW": [-20.1, -15.7, -12.8], "HSE06-D3(BJ)": [-19.3, -15.1, -12.3], "spread": [2.4, 1.8, 1.5]}}, {"equation": "[C₇H₅O₂]* + MoO₂Cl₂ → Cl* + [C₇H₅O₂]MoO₂Cl, where the inhibitor's group is in square brackets", "vibrations": "estimated", "over_its_transition_state_from_the_bound_molecule": {"log10_prefactor_per_second_at_400_C": 12.4, "log10_rate_constant_per_second": {"r²SCAN+rVV10": [-13.0, -7.3, -3.7], "rev-vdW-DF2": [-13.8, -8.0, -4.2], "optB88-vdW": [-14.2, -8.3, -4.5], "HSE06-D3(BJ)": [-14.9, -8.8, -4.9], "spread": [1.9, 1.5, 1.2]}}, "log10_rate_per_site_per_second_if_it_were_the_only_reaction": {"r²SCAN+rVV10": [-22.5, -17.5, -14.3], "rev-vdW-DF2": [-24.1, -18.8, -15.4], "optB88-vdW": [-22.9, -17.8, -14.6], "HSE06-D3(BJ)": [-23.6, -18.4, -15.0], "spread": [1.6, 1.3, 1.1]}}]}, "notes_on_the_results": {"doubts": ["D3's coefficients for Mo switch near these structures, by a step of about 0.08 eV for each such atom, so HSE06-D3(BJ)'s values are less sure."]}}, "on_the_layer_with_one_molecule_missing": {"the_layer_alone": {"room_above_the_roomiest_site_Å": 2.9, "gap_eV": {"r²SCAN+rVV10": 2.79, "HSE06-D3(BJ)": 3.81}, "band_edges_from_the_vacuum_eV": {"r²SCAN+rVV10": {"highest_filled": -4.67, "lowest_empty": -1.89}, "HSE06-D3(BJ)": {"highest_filled": -5.31, "lowest_empty": -1.5}}, "dipole_e_Å": 0.4}, "binding": {"value": {"quantity": "adsorption energy of the whole precursor, which is negative where it binds", "eV": {"r²SCAN+rVV10": -0.62, "HSE06-D3(BJ)": -0.76, "optB88-vdW": -0.76, "rev-vdW-DF2": -0.52}, "agreement": "The slab's 4 methods with dispersion agree on the sign, and span 0.24 eV, or 39% of r²SCAN+rVV10's value."}, "held_by": "no bond or hydrogen bond, going by distances", "shortest_distances_Å": {"its Mo to an inhibitor's H": 2.98}, "height_of_its_Mo_above_the_undisturbed_layer's_highest_heavy_atom_Å": -0.5, "bader_charge_of_the_bound_molecule_e": -0.04}, "reactions": [{"sort": "exchange of its Cl with the face's N–H", "equation": "N–H* + MoO₂Cl₂ → N–MoO₂Cl* + HCl"}, {"sort": "an attack at the O that anchors the inhibitor, with a ligand going to the face's Si", "equation": "[C₇H₅O₂]* + MoO₂Cl₂ → Cl* + [C₇H₅O₂]MoO₂Cl", "outcome": "DFT converged a saddle. On the way in between the inhibitors, the potential found no hump that lay above both its own top of the reaction and a level 1.1 eV under the gas.", "doubts": ["Some of these results are doubtful; see the notes after them."], "values": [{"quantity": "energy of the saddle, from the layer and the gas apart", "eV": {"r²SCAN+rVV10": 1.34, "HSE06-D3(BJ)": 1.22, "optB88-vdW": 1.24, "rev-vdW-DF2": 1.45}, "agreement": "The slab's 4 methods with dispersion agree on the sign, and span 0.23 eV, or 17% of r²SCAN+rVV10's value."}, {"quantity": "barrier, from the bound precursor to the saddle", "eV": {"r²SCAN+rVV10": 1.97, "HSE06-D3(BJ)": 1.98, "optB88-vdW": 2.0, "rev-vdW-DF2": 1.97}, "agreement": "The slab's 4 methods with dispersion span 0.03 eV, or 2% of r²SCAN+rVV10's value."}, {"quantity": "reaction energy with all the products on the surface, from the layer and the gas apart", "eV": {"r²SCAN+rVV10": 0.04, "HSE06-D3(BJ)": -0.15, "optB88-vdW": -0.02, "rev-vdW-DF2": 0.19}, "agreement": "The slab's 4 methods with dispersion disagree on the sign, and span 0.34 eV, about a value near zero."}, {"quantity": "reaction energy with its last product in the gas, from the layer and the gas apart", "eV": {"r²SCAN+rVV10": 0.54, "HSE06-D3(BJ)": 0.56, "optB88-vdW": 0.71, "rev-vdW-DF2": 0.49}, "agreement": "The slab's 4 methods with dispersion agree on the sign, and span 0.22 eV, or 41% of r²SCAN+rVV10's value."}], "states": [{"state": "the reaction's top", "energy_eV": 1.34, "lengths_Å": {"Mo150–O138": 2.05, "Cl153–Si71": 2.13, "Mo150–Cl153": 4.31, "O138–Si71": 3.86}, "height_of_its_Mo_above_the_undisturbed_layer's_highest_heavy_atom_Å": -3.2, "bonded_neighbours_Å": {"Si71": "N66 1.78, N70 1.79, N58 1.87, Cl153 2.13, O136 2.18", "O138": "C137 1.29, Mo150 2.05", "Mo150": "O152 1.67, O151 1.71, O138 2.05, N72 2.18, Cl154 2.31", "Cl153": "Si71 2.13"}, "bader_charges_e": {"Si71": 3.11, "O138": -1.24, "Mo150": 2.58, "Cl153": -0.75}, "gap_eV": {"r²SCAN+rVV10": 2.04, "HSE06-D3(BJ)": 3.06}, "dipole_e_Å": 0.1}, {"state": "the products on the surface", "energy_eV": 0.04, "lengths_Å": {"Mo150–O138": 2.0, "Cl153–Si71": 2.05, "Mo150–Cl153": 3.78, "O138–Si71": 3.96}, "height_of_its_Mo_above_the_undisturbed_layer's_highest_heavy_atom_Å": -3.2, "bonded_neighbours_Å": {"Si71": "N66 1.73, N70 1.77, N58 1.79, Cl153 2.05", "O138": "C137 1.31, Mo150 2.00", "Mo150": "O152 1.67, O151 1.71, O138 2.00, N72 2.25, Cl154 2.30", "Cl153": "Si71 2.05"}, "bader_charges_e": {"Si71": 3.13, "O138": -1.25, "Mo150": 2.6, "Cl153": -0.79}, "gap_eV": {"r²SCAN+rVV10": 2.0, "HSE06-D3(BJ)": 3.0}, "dipole_e_Å": 0.05}, {"state": "the surface without what leaves", "energy_eV": 0.54, "lengths_Å": {"Cl153–Si71": 2.07}, "bonded_neighbours_Å": {"Si71": "N66 1.74, N70 1.76, N58 1.79, Cl153 2.07", "Cl153": "Si71 2.07"}, "bader_charges_e": {"Si71": 3.13, "Cl153": -0.79}, "gap_eV": {"r²SCAN+rVV10": 2.84, "HSE06-D3(BJ)": 3.86}, "dipole_e_Å": 0.25}], "notes_on_the_results": {"doubts": ["Its saddle wasn't followed down to the reactants and the products."]}}], "rates": {"celsius": [250, 400, 550], "gas_pressure_Pa": 10, "log10_collisions_with_a_site_per_second": [4.2, 4.2, 4.1], "the_whole_molecule": {"vibrations": "estimated", "entropy_of_adsorption_J_per_mol_K_at_400_C_and_1_bar": -163, "desorption": {"log10_prefactor_per_second_at_400_C": 16.4, "arrhenius_activation_energy_eV_at_400_C": {"r²SCAN+rVV10": 0.48, "optB88-vdW": 0.62, "HSE06-D3(BJ)": 0.61}, "log10_rate_constant_per_second": {"r²SCAN+rVV10": [11.8, 12.8, "at once"], "rev-vdW-DF2": [12.8, "at once", "at once"], "optB88-vdW": [10.4, 11.8, 12.6], "HSE06-D3(BJ)": [10.5, 11.9, 12.7], "spread": [2.4, null, null]}}, "log10_share_of_sites_taken_if_it_did_not_react": {"r²SCAN+rVV10": [-7.6, -8.7, -9.4], "rev-vdW-DF2": [-8.6, -9.5, -10.0], "optB88-vdW": [-6.2, -7.7, -8.5], "HSE06-D3(BJ)": [-6.3, -7.7, -8.6], "spread": [2.4, 1.8, 1.5]}}, "reactions": [{"equation": "N–H* + MoO₂Cl₂ → N–MoO₂Cl* + HCl"}, {"equation": "[C₇H₅O₂]* + MoO₂Cl₂ → Cl* + [C₇H₅O₂]MoO₂Cl, where the inhibitor's group is in square brackets", "vibrations": "estimated", "over_its_transition_state_from_the_bound_molecule": {"log10_prefactor_per_second_at_400_C": 12.0, "log10_rate_constant_per_second": {"r²SCAN+rVV10": [-6.1, -2.1, 0.5], "rev-vdW-DF2": [-6.2, -2.2, 0.4], "optB88-vdW": [-6.5, -2.4, 0.2], "HSE06-D3(BJ)": [-6.3, -2.2, 0.4], "spread": [0.4, 0.3, 0.3]}}, "log10_rate_per_site_per_second_if_it_were_the_only_reaction": {"r²SCAN+rVV10": [-13.7, -10.8, -8.9], "rev-vdW-DF2": [-14.8, -11.6, -9.6], "optB88-vdW": [-12.7, -10.0, -8.3], "HSE06-D3(BJ)": [-12.6, -9.9, -8.2], "spread": [2.2, 1.7, 1.4]}}]}}, "run_times": ["annealing of the layer with the learned potential PET-MAD and D3(BJ), 2 runs (149 to 160 atoms): 594 to 871 s each on 16 vCPUs (AMD EPYC).", "search for the precursor's poses on the layer with the learned potential PET-MAD and D3(BJ), 2 runs (154 to 165 atoms): 793 to 1,095 s each on 16 vCPUs (AMD EPYC).", "search for the precursor's reaction in the layer with the learned potential PET-MAD and D3(BJ), 5 runs (154 to 165 atoms): 3,088 to 4,242 s each on 16 vCPUs (AMD EPYC, Intel Xeon).", "r²SCAN+rVV10 relaxation of a molecule in the DFT code, with the learned potential PET-MAD choosing the steps, 2 runs (2 to 5 atoms): 15 to 22 s each on 8 vCPUs (AMD EPYC).", "r²SCAN+rVV10 single point of a molecule in the DFT code, with a search for lower electronic states, 2 runs (2 to 5 atoms): 16 to 33 s each on 8 vCPUs (AMD EPYC).", "r²SCAN+rVV10 relaxation, with the learned potential PET-MAD choosing the steps, 19 runs (136 to 165 atoms): 46 to 322 s each on 16 vCPUs (AMD EPYC, Intel Xeon).", "anneals by molecular dynamics, and relaxations with a learned potential, and not DFT, 6 runs (154 to 165 atoms): 122 to 243 s each on one shared H100.", "r²SCAN+rVV10 single point, with a search for lower electronic states, 15 runs (136 to 165 atoms): 69 to 583 s each on 16 vCPUs (AMD EPYC, Intel Xeon).", "r²SCAN+rVV10 search for a saddle in the DFT code, with the learned potential PET-MAD choosing the steps, 6 runs (154 to 165 atoms): 63 to 584 s each on 16 vCPUs (AMD EPYC, Intel Xeon).", "search for a free molecule's chelates with the learned potential PET-MAD and D3(BJ), 2 runs (18 atoms): 60 to 66 s each on 8 vCPUs (AMD EPYC, Intel Xeon).", "r²SCAN+rVV10 relaxation of a molecule in the DFT code, with the learned potential PET-MAD choosing the steps, 3 runs (18 atoms): 55 to 102 s each on 16 vCPUs (AMD EPYC).", "r²SCAN+rVV10 single point of a molecule in the DFT code, with a search for lower electronic states, 3 runs (18 atoms): 58 to 389 s each on 16 vCPUs (AMD EPYC, Intel Xeon).", "rev-vdW-DF2 single point, with a search for lower electronic states, 2 runs (149 to 160 atoms): 38 to 71 s each on 16 vCPUs (AMD EPYC, Intel Xeon).", "optB88-vdW single point, with a search for lower electronic states, 2 runs (149 to 160 atoms): 67 to 423 s each on 16 vCPUs (Intel Xeon).", "HSE06-D3(BJ) single point, with a search for lower electronic states, 2 runs (149 to 160 atoms): 318 to 374 s each on 16 vCPUs (AMD EPYC, Intel Xeon).", "rev-vdW-DF2 single point of a molecule in the DFT code, with a search for lower electronic states, 2 runs (2 to 5 atoms): 15 to 16 s each on 8 vCPUs (AMD EPYC).", "optB88-vdW single point of a molecule in the DFT code, with a search for lower electronic states, 2 runs (2 to 5 atoms): 11 to 15 s each on 8 vCPUs (AMD EPYC).", "HSE06-D3(BJ) single point of a molecule in the DFT code, with a search for lower electronic states, 2 runs (2 to 5 atoms): 14 to 23 s each on 8 vCPUs (AMD EPYC).", "rev-vdW-DF2 single point of a molecule in the DFT code, with a search for lower electronic states, 2 runs (18 atoms): 24 to 93 s each on 16 vCPUs (AMD EPYC, Intel Xeon).", "optB88-vdW single point of a molecule in the DFT code, with a search for lower electronic states, 2 runs (18 atoms): 64 to 135 s each on 16 vCPUs (Intel Xeon).", "HSE06-D3(BJ) single point of a molecule in the DFT code, with a search for lower electronic states, 2 runs (18 atoms): 38 to 130 s each on 16 vCPUs (AMD EPYC, Intel Xeon).", "rev-vdW-DF2 single points on 6 structures in the DFT code, with a search for lower electronic states (165 atoms): 797 s on 16 vCPUs (Intel Xeon).", "optB88-vdW single points on 6 structures in the DFT code, with a search for lower electronic states (165 atoms): 650 s on 16 vCPUs (AMD EPYC).", "HSE06-D3(BJ) single points on 6 structures in the DFT code, with a search for lower electronic states (165 atoms): 3,313 s on 16 vCPUs (Intel Xeon).", "rev-vdW-DF2 single points on 7 structures in the DFT code, with a search for lower electronic states (154 atoms): 819 s on 16 vCPUs (Intel Xeon).", "optB88-vdW single points on 7 structures in the DFT code, with a search for lower electronic states (154 atoms): 385 s on 16 vCPUs (Intel Xeon).", "HSE06-D3(BJ) single points on 7 structures in the DFT code, with a search for lower electronic states (154 atoms): 3,360 s on 16 vCPUs (Intel Xeon).", "r²SCAN+rVV10 force constants by finite differences in the DFT code, 2 runs (149 to 154 atoms): 125 to 412 s each on 16 vCPUs (AMD EPYC).", "r²SCAN+rVV10 force constants by finite differences in the DFT code (5 atoms): 143 s on 8 vCPUs (AMD EPYC)."]}